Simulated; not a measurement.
{"formula": "CsNi(CN)2Br", "space_group": "I4/mmm", "property": "refractive index and optical absorption", "method": {"name": "r²SCAN by independent particles, moved to HSE06's gap, without excitons, local fields, phonons or spin–orbit coupling", "program": "dft", "known_error": "We have no test on magnets, and in our tests on 54 other crystals with direct gaps over 1.2 eV, it missed the refractive index measured below the gap by 3% on average."}, "notes": ["In a magnet one shift for all transitions is crude, and those within an ion's own shell, which colour many such crystals, are missing.", "The onsets share the error of HSE06's gap. In our tests on 44 magnetic insulators of 3d metals, HSE06 missed the measured gap, mostly an edge of absorption, by 0.7 eV on average, and was usually too wide.", "The remaining notes are on the crystal's structure and ground state.", "r²SCAN can choose the wrong magnetic order, or give one to a crystal that really has none."], "caution": "Some of these results are doubtful; see the notes after them.", "structure": {"cell": {"a": 7.124, "c": 11.552}, "sites": [["Cs", "4d", 0, 0.5, 0.25], ["Ni", "2a", 0, 0, 0], ["Ni", "2b", 0, 0, 0.5], ["C", "8h", 0.1827, 0.1827, 0], ["N", "8h", 0.2981, 0.2981, 0], ["Br", "4e", 0, 0, 0.2734]], "relaxed_in": "r²SCAN", "starting_structure": "a calculated one from the Open Quantum Materials Database"}, "values": {"refractive_index_at_long_wavelengths": 1.8, "electronic_permittivity": 3.25, "refractive_index_at_589_nm": 1.85, "refractive_index_at_589_nm_by_polarisation": {"across c": 1.82, "along c": 1.9}, "birefringence_at_long_wavelengths": 0.023, "birefringence_at_589_nm": 0.077, "abbe_number": 20, "onset_of_direct_absorption_at_1_per_μm_eV": 3.86, "onset_above_band_gap_eV": 0.23, "onset_of_direct_absorption_at_10_per_μm_eV": 3.86, "direct_absorption_at_589_nm_per_μm": 0, "efficiency_of_an_ideal_solar_cell_0.5_μm_thick_by_direct_absorption_percent": 0.1}, "ground_state": {"method": "r²SCAN", "program": "dft", "energy_above_hull_meV_per_atom": 161, "magnetic_order": "antiferromagnetic"}, "notes_on_the_results": {"notes": ["Every transition is moved up by 1.89 eV, which makes the least direct gap 3.86 eV, as in HSE06. The band gap in HSE06 is 3.64 eV, and without phonons nothing is absorbed between the two.", "The transition across r²SCAN's least direct gap is weak: its Kane energy 2|p|²/m is 0.70 eV, as a mean over polarisations (0.02 across c and 2.1 along c). The first transition at that point whose mean Kane energy is 1 eV or more lies 2.04 eV higher. But absorption is strong just above that gap, so the transition across the least direct gap doesn't describe the edge.", "The polarisations' onsets lie close together: their spread, from where one reaches 1 per μm to where all do, is 0.02 eV.", "Up to 11 eV, the mean ε₂, smoothed, has 5 peaks, of which the lowest in energy and the most prominent are 0.79 at 5.0 eV, 2.0 at 6.5 eV, 4.8 at 9.1 eV and 4.2 at 9.5 eV.", "The order of its spins splits polarisations that the given structure makes alike, so the spread of the onsets is unsure, and the birefringence may owe something to that order.", "The remaining notes are on the crystal's structure and ground state.", "Without a U, the gap in r²SCAN of a compound with moments on an open d shell can be several times too narrow."]}, "run_times": {"this_property": ["HSE06 single point with band energies (28 atoms, 15 k-points, bands at 6 k-points, spin-polarised): 86 s on 16 vCPUs (AMD EPYC).", "r²SCAN single point with independent-particle optics, 2 runs (28 atoms, 64 k-points, spin-polarised): 38 s (1 k-point for the optics, 66 empty bands) and 18 min (131 empty bands) on 16 vCPUs (AMD EPYC).", "Together these used 5.2 vCPU-hours."]}}